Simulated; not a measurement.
{"formula": "Sb2Te3", "space_group": "R-3m", "property": "the elastic constants, and the bulk, shear and Young's moduli", "method": {"name": "small strains, starting from the crystal as relaxed in optB88-vdW", "program": "VASP 6.6.1", "run_in": "optB88-vdW", "as_run": ["VASP strained the relaxed crystal, in optB88-vdW."], "by_quantity": ["bulk modulus: optB88-vdW, Hill's mean"], "in_general": "The cell is strained slightly along each independent direction, its atoms are relaxed, and the elastic constants are read from the stresses, in the ground state's own method and magnetic order. The moduli are Hill's means for a dense polycrystal at 0 K. They say how a perfect crystal gives at first, and nothing of when it yields or breaks. Our DFT code, VASP or ABINIT gives the forces and stresses, and our own scripts fit the constants to them. Outside our DFT code they also relax the atoms, and they correct VASP's stress for its cutoff."}, "notes": ["VASP strained the relaxed crystal, in optB88-vdW."], "structure": {"cell": {"a": 4.347, "c": 31.195}, "sites": [["Sb", "6c", 0, 0, 0.3975], ["Te", "3a", 0, 0, 0], ["Te", "6c", 0, 0, 0.2143]], "relaxed_in": "optB88-vdW", "starting_structure": "a measured one from the Crystallography Open Database"}, "values": {"bulk_modulus_in_GPa": 27, "shear_modulus_in_GPa": 18, "Young's_modulus_in_GPa": 44}, "notes_on_the_results": {"notes": ["Elastic constants in GPa (atoms relaxed under strains of about 1%, x along a and y in the plane of a and b): C₁₁ = 67.5, C₁₂ = 17.0, C₁₃ = 17.1, C₃₃ = 28.6, C₄₄ = 19.4, C₁₄ = −10.1.", "A polycrystal, by Hill's mean: bulk modulus 27.3 GPa, shear modulus 17.8 GPa, Young's modulus 43.8 GPa, Poisson's ratio 0.23."]}, "run_times": {"this_calculation": ["The learned potential PET-OMat, finite-difference Hessian to precondition DFT's relaxation, 5 runs (5 atoms): 7 to 10 s each on 4 vCPUs, summing to 42 s.", "VASP, optB88-vdW relaxation in a fixed cell for the elastic constants, 5 runs (5 atoms, 16×16×16 k-mesh): from 10 min (3 steps) to 66 min (4 steps) on 16 vCPUs, summing to 3.5 h.", "VASP, optB88-vdW single point for the elastic constants (5 atoms, 16×16×16 k-mesh): 4.6 min on 16 vCPUs (Intel Xeon).", "Together these used 58 vCPU-hours."]}}